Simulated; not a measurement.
{"formula": "TlCdPuBr6", "space_group": "P-31c", "property": "Bader charges", "method": {"name": "r²SCAN+U (U = 1 eV on Pu), with Bader's analysis of the density", "program": "our DFT code", "known_error": "In our tests on over 100 crystals, our DFT code's and VASP's mean charges of an element differed by 0.01 e in the median, and by about 0.3 e at most, in perchlorates, where our DFT code's match a calculation with all the electrons."}, "notes": ["A Bader charge is not an oxidation state: in a salt it's usually smaller, and in an alloy it also counts how the atoms share the space.", "Our own script averages the atoms' charges, and gives any maximum of the density on a bond between two like atoms of a non-metal or metalloid to those atoms.", "The values leave out spin–orbit coupling.", "The remaining notes are on the crystal's structure and ground state.", "With spin–orbit coupling a gap in r²SCAN+U is usually too narrow, so it needn't be nearer the real one than the gap without.", "r²SCAN+U can choose the wrong magnetic order, or give one to a crystal that really has none."], "caution": "The crystal's structure or ground state is in some doubt; see the notes after the results.", "structure": {"cell": {"a": 7.348, "c": 14.271}, "sites": [["Tl", "2b", 0, 0, 0], ["Cd", "2c", "1/3", "2/3", 0.25], ["Pu", "2d", "2/3", "1/3", 0.25], ["Br", "12i", 0.0106, 0.3724, 0.1362]], "relaxed_in": "r²SCAN+U (U = 1 eV on Pu)", "starting_structure": "a calculated one from the Alexandria database"}, "values": {"mean_charges_e": {"Tl": 0.75, "Cd": 1.11, "Pu": 1.96, "Br": -0.64}, "mean_basin_volumes_Å3": {"Tl": 34.7, "Cd": 17.2, "Pu": 21.7, "Br": 41.4}}, "ground_state": {"method": "r²SCAN+U", "program": "our DFT code", "energy_above_hull_meV_per_atom": 31, "magnetic_order": "ferromagnetic", "kind_of_order_is_decided_in_this_method": false}, "notes_on_the_results": {"notes": ["The basins leave out 4% of the cell, where the density is under 0.001 electrons per bohr³.", "The remaining notes are on the crystal's structure and ground state.", "The ground state's moments on plutonium are the spins alone, without the orbital moments that spin–orbit coupling brings. The real moments on plutonium, and their order, may be quite different, or they may vanish.", "The magnetic order is undecided, since the lowest states are too close to rank with confidence. The spins lie 7.3 Å or more apart and hardly couple, so they would be paramagnetic at all but the lowest temperatures.", "An order of the f orbitals strains the crystal by up to 0.3% and shifts atoms by up to 0.02 Å, which is averaged out in the structure that is given."]}, "run_times": {"this_property": ["Our DFT code, r²SCAN+U single point with Bader charges (18 atoms, 60 k-points, spin-polarised): 72 s on 16 vCPUs (Intel Xeon)."]}}